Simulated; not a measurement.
{"formula": "C13H12O2", "space_group": "P-1", "property": "effective masses", "method": {"name": "r²SCAN+rVV10 without spin–orbit coupling or phonons, as the bare bands' conductivity masses, averaged over each edge's carriers at 300 K", "program": "The DFT code and BoltzTraP2 26.3.1", "known_error": "We have no test on crystals of molecules, whose masses depend strongly on the functional, and whose real carriers often hop as small polarons."}, "notes": ["A carrier's mass is the harmonic mean over directions.", "The distance to the next band is the least at one k-point, among the states within 0.1 eV of the edge.", "Coordinates of k are in the reciprocal axes of the conventional cell."], "caution": "The crystal's structure or ground state is in some doubt; see the notes after the results.", "structure": {"cell": {"a": 7.622, "b": 7.935, "c": 8.75, "alpha": 73.18, "beta": 72.38, "gamma": 82.09}, "sites": [["C", "2i", 0.0059, 0.2005, 0.1257], ["C", "2i", 0.0365, 0.3369, 0.8356], ["C", "2i", 0.0487, 0.1573, 0.2766], ["C", "2i", 0.1196, 0.3017, 0.98], ["C", "2i", 0.1328, 0.7711, 0.0876], ["C", "2i", 0.1493, 0.8539, 0.9123], ["C", "2i", 0.212, 0.2136, 0.2793], ["C", "2i", 0.2538, 0.7978, 0.1629], ["C", "2i", 0.2573, 0.719, 0.3305], ["C", "2i", 0.2851, 0.3537, 0.9819], ["C", "2i", 0.3303, 0.3082, 0.1323], ["C", "2i", 0.3859, 0.7622, 0.3883], ["C", "2i", 0.4069, 0.6882, 0.5575], ["H", "2i", 0.0031, 0.5224, 0.2024], ["H", "2i", 0.0438, 0.9195, 0.6121], ["H", "2i", 0.1566, 0.6233, 0.4106], ["H", "2i", 0.1993, 0.1732, 0.7213], ["H", "2i", 0.2493, 0.1833, 0.3949], ["H", "2i", 0.3078, 0.5884, 0.6318], ["H", "2i", 0.3603, 0.8896, 0.0864], ["H", "2i", 0.3789, 0.4257, 0.8687], ["H", "2i", 0.3902, 0.7933, 0.6199], ["H", "2i", 0.4602, 0.3462, 0.1355], ["H", "2i", 0.4823, 0.8598, 0.3035], ["H", "2i", 0.4531, 0.3708, 0.4494], ["O", "2i", 0.1589, 0.2979, 0.6902], ["O", "2i", 0.2693, 0.954, 0.8137]], "relaxed_in": "r²SCAN+rVV10", "starting_structure": "a measured one from the Crystallography Open Database"}, "values": {"electron_mass_mₑ": 2.3, "electron_masses_by_direction_mₑ": {"at 11° from a": 1.1, "at 13° from b": 3.3, "at 11° from the normal to the ab plane": 7.3}, "electron_density_of_states_mass_mₑ": 3.7, "effective_density_of_conduction_states_at_300_K_per_cm3": 1.8e+20, "conduction_bottom_at": "near k = (0.02, 0.39, −0.37)", "distance_to_the_next_conduction_band_eV": 0.35, "hole_mass_mₑ": 1.8, "hole_masses_by_direction_mₑ": {"at 17° from [101]": 0.83, "at 6° from b": 2.5, "at 20° from [10−1]": 10}, "hole_density_of_states_mass_mₑ": 2.4, "effective_density_of_valence_states_at_300_K_per_cm3": 9.1e+19, "valence_top_at": "zone-boundary point k = (0, 0.5, 0.5)", "distance_to_the_next_valence_band_eV": 0.24}, "ground_state": {"method": "r²SCAN+rVV10", "program": "dft", "energy_above_hull_meV_per_atom": 197, "magnetic_order": "none"}, "notes_on_the_results": {"notes": ["The conduction band comes within 0.02 eV of its bottom at the zone-boundary point k = (0, 0.5, 0.5) too.", "The remaining notes are on the crystal's structure and ground state.", "Its volume ends 9% smaller than in the measured structure from which it began. The calculation leaves out thermal and zero-point expansion.", "In our tests on crystals of molecules, so narrow a gap in r²SCAN+rVV10 was typically 25 to 40% narrower than HSE06's, which may itself be too narrow."]}, "run_times": {"this_property": ["r²SCAN+rVV10 single point with band energies, 6 runs (54 atoms, 18 k-points): from 4 s (bands at 1 k-point) to 77 s (bands at 283 k-points) on 16 vCPUs, summing to 2.6 min.", "BoltzTraP2, band interpolation and Boltzmann transport (54 atoms, 4 bands, 573 irreducible k-points): 5 s on 4 vCPUs (AMD EPYC).", "Together these used 42 vCPU-minutes."]}}